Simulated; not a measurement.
{"formula": "Rb2KCdCl5", "space_group": "Immm", "property": "Bader charges", "method": {"name": "r²SCAN+rVV10, with Bader's analysis of the density", "program": "our DFT code", "known_error": "In our tests on over 100 crystals, our DFT code's and VASP's mean charges of an element differed by 0.01 e in the median, and by about 0.3 e at most, in perchlorates, where our DFT code's match a calculation with all the electrons."}, "notes": ["Sites are numbered by element in the order of the structure's list, and are given only where an element's atoms differ by 0.05 e or more.", "A Bader charge is not an oxidation state: in a salt it's usually smaller, and in an alloy it also counts how the atoms share the space.", "Our own script averages the atoms' charges, and gives any maximum of the density on a bond between two like atoms of a non-metal or metalloid to those atoms.", "The remaining notes are on the crystal's structure and ground state.", "The gap of a halide in r²SCAN+rVV10 is typically 25 to 35% too narrow, by our tests."], "values": {"mean_charges_e": {"Rb": 0.86, "K": 0.91, "Cd": 1.21, "Cl": -0.77}, "charges_of_unlike_sites_e": {"Cl1": -0.71, "Cl2": -0.78}, "mean_basin_volumes_Å3": {"Rb": 27.9, "K": 25.1, "Cd": 15.1, "Cl": 34.5}}, "structure": {"cell": {"a": 5.044, "b": 7.334, "c": 15.412}, "sites": [["Rb", "4i", 0, 0, 0.294], ["K", "2b", 0, 0.5, 0.5], ["Cd", "2d", 0.5, 0, 0.5], ["Cl", "2c", 0.5, 0.5, 0], ["Cl", "8l", 0, 0.2474, 0.1219]], "relaxed_in": "r²SCAN+rVV10", "starting_structure": "a calculated one from the Alexandria database"}, "ground_state": {"method": "r²SCAN+rVV10", "program": "our DFT code", "energy_above_hull_meV_per_atom": 68, "magnetic_order": "none"}, "notes_on_the_results": {"notes": ["The basins leave out 6% of the cell, where the density is under 0.001 electrons per bohr³."]}, "run_times": {"this_property": ["Our DFT code, r²SCAN+rVV10 single point with Bader charges (9 atoms, 135 k-points): 30 s on 4 vCPUs (Intel Xeon)."]}}